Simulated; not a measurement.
{"formula": "TiPtSn", "space_group": "F-43m", "property": "relaxed structure and ground state", "method": {"name": "PBE0", "program": "dft", "in_general": "The crystal is relaxed with density functional theory in a plane-wave PAW code, using PBE0, a hybrid functional with a quarter of exact exchange, with spin. DFT starts from a learned potential's guess (PET-MAD or PET-OMat) where that lies near the starting structure, and from the starting structure too where the guess goes far. A few collinear magnetic orders are tried wherever a moment survives, and the relaxation keeps the starting symmetry unless such an order lowers it. All this is at 0 K, for perfectly ordered crystals, without zero-point energy, spin–orbit coupling, a Hubbard U or long-range dispersion forces. Here r²SCAN relaxes each crystal first and searches its magnetic orders. PBE0 then relaxes it again on a coarser k-mesh, and its energy is corrected to the usual mesh by the change that r²SCAN shows between the two. In HSE06, where we tested it, that leaves an error of about 2 meV per atom in an insulator, and up to 20 in a metal. Where both functionals give a crystal no moments and a gap of over 0.15 eV, and r²SCAN shows that the coarser mesh displaces its structure, that is corrected in the same way."}, "values": {"volume_Å3_per_atom": 19.53, "density_g_per_cm3": 10.25, "formation_energy_eV_per_atom": -0.988, "band_gap_eV": 2.02, "least_direct_gap_eV": 2.9, "magnetic_order": "none"}, "structure": {"cell": {"a": 6.166}, "sites": [["Ti", "4a", 0, 0, 0], ["Pt", "4c", 0.25, 0.25, 0.25], ["Sn", "4b", 0.5, 0.5, 0.5]], "relaxed_in": "PBE0", "starting_structure": "a measured one from the Crystallography Open Database", "before_relaxation": {"space_group": "F-43m", "cell": {"a": 6.16}, "sites": [["Ti", "4a", 0, 0, 0], ["Pt", "4c", 0.25, 0.25, 0.25], ["Sn", "4b", 0.5, 0.5, 0.5]]}}, "measured": ["Measured at an unlisted temperature: a = 6.160 Å (Palstra et al., Journal of Magnetism and Magnetic Materials 67, 331, 1987; COD 1522660). The relaxed volume is 0.3% larger."], "notes_on_the_results": {"notes": ["Relaxed TiPtSn: space group F-43m, 3 atoms in the primitive cell, 19.53 Å³ per atom, 10.25 g/cm³", "Neighbours: Ti has 4 Pt at 2.67 Å and 6 Sn at 3.08 Å. Pt has 4 Ti at 2.67 Å and 4 Sn at 2.67 Å. Sn has 4 Pt at 2.67 Å and 6 Ti at 3.08 Å.", "Formation energy: −0.988 eV per atom, from ω-Ti (space group P6/mmm, ferrimagnetic in the lowest state that our search found in PBE0, unlike the real metal; PBE0 puts this form 38 meV per atom lower than hcp Ti), fcc Pt (space group Fm-3m, ferromagnetic in the lowest state that our search found in PBE0, unlike the real metal) and grey Sn (space group Fd-3m).", "Magnetism: no moments.", "r²SCAN had relaxed the crystal to 19.75 Å³ per atom.", "Band gap (PBE0): 2.02 eV, indirect, from Γ to X. The least direct gap is 2.90 eV, at a point near k = (0.29, 0.29, 0). On this structure r²SCAN's gap is 0.99 eV, and its least direct gap is 1.69 eV. Here k is in the reciprocal axes of the conventional cell."]}, "run_times": {"this_calculation": ["r²SCAN single point, 4 runs (3 atoms): from 5 s (5×5×5 k-mesh) to 9 s (6×6×6 k-mesh, spin-polarised) on 4 vCPUs (Intel Xeon), summing to 27 s.", "r²SCAN relaxation (3 atoms, 7×7×7 k-mesh, 5 steps): 4 s on 4 vCPUs (Intel Xeon 6975P-C).", "PBE0 relaxation (3 atoms, 5×5×5 k-mesh, 4 steps): 13 s on 16 vCPUs (Intel Xeon).", "r²SCAN single point with band energies, 3 runs (3 atoms, 7×7×7 k-mesh): from 5 s (bands at 19 k-points) to 8 s (bands at 22 k-points) on 4 vCPUs (Intel Xeon), summing to 20 s.", "PBE0 single point (3 atoms, 6×6×6 k-mesh): 7 s on 16 vCPUs (Intel Xeon).", "PBE0 single point with band energies (3 atoms, 6×6×6 k-mesh, bands at 2 k-points): 9 s on 16 vCPUs (AMD EPYC).", "Together these used 11 vCPU-minutes."]}}